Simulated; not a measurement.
{"material": "amorphous SiO₂/largely crystalline HfO₂ with an oxide layer of 50% Tb and 50% Tm", "family": "dipole layers between amorphous silica and largely crystalline hafnia", "design": {"dopant": "Tb", "codopant": "Tm", "share": 50}, "added_cations_1e14_per_cm2": {"Tb": 3.63, "Tm": 3.63}, "method": "Learned potentials made this structure. NEP89 quenched the two films, and PET-MAD relaxed them, and then, with every mass set to 25 u, melted the middle of the stack at 5000 K, held it at 3200 K for 4.5 ps, cooled it to 1400 K in 9 ps and then to 100 K, and relaxed it. r²SCAN in our DFT code at 500 eV (PAW, Γ point, dipole correction) then relaxed it for up to 12 steps, towards 0.12 eV/Å. Atoms tagged 0 stayed where the potentials put them, and those tagged 2 moved as one body. The undoped stacks' and crystalline oxides' values were calculated beforehand in our DFT code, with the same PAW files. A threshold shift is the vacuum step of a blank, which is the same stack with a layer of HfO₂, less this stack's. The learned potential is poor for open 4f shells, so it melted Y in place of Tb, and only the DFT relaxation tells the two apart. There Tb is trivalent, with its 4f electrons held in the core, so their levels are left out of the gap. The learned potential is poor for open 4f shells, so it melted Lu in place of Tm, and only the DFT relaxation tells the two apart. There Tm is trivalent, with its 4f electrons held in the core, so their levels are left out of the gap.", "check_against_measurements": "This method missed its check: for six elements, differences between mean shifts were 0.32 V off, where 0.25 was allowed and predicting no change gives 0.44. That supports a large change's direction, and not its size. The other quantities are unchecked. No measured shift was compared for Tb. No measured shift was compared for Tm.", "limits": "There is no silicon channel, gate metal or fixed charge, and the layer was put at the interface by hand. The potentials have no explicit long-range electrostatics. PET-MAD's energies favour large dipoles more than r²SCAN's do, so it probably exaggerates differences between layers. The slab's free faces can set its gap. The melt's height is fixed by an assumed volume for each oxide, which the added thickness mostly repeats.", "note": "This is one small glass. Its step scatters from glass to glass by 0.6 to 1.2 V, depending on the layer, so only the mean of many is a prediction. A state's shares are as our DFT code divides it among the atoms, and another division would give other shares.", "caution": "Some of these results are doubtful; see the notes after them.", "zero_of_the_shifts": "The blank only adds HfO₂ to HfO₂, which should shift nothing, yet its vacuum step lies 0.26 ± 0.05 V from that of the stack with no layer, for an unknown cause. So the zero of these shifts is unsure by about that much, and those from the blank were mostly more negative than the measured ones.", "threshold_shift_of_all_cells_V": {"mean": -0.295, "standard_error": 0.077, "cells": 128, "mean_from_the_stack_with_no_layer": -0.03}, "r2SCAN": {"vacuum_step_hafnia_less_silica_eV": -1.332, "slab_gap_eV": 4.28, "highest_filled_state_shares": {"Si": 0.0, "O": 0.94, "Hf": 0.03, "Tb": 0.01, "Tm": 0.02}, "lowest_empty_state_shares": {"Si": 0.0, "O": 0.4, "Hf": 0.6, "Tb": 0.0, "Tm": 0.0}, "threshold_shift_V": -0.177, "largest_force_left_eV_per_angstrom": 0.094, "dopants": {"Tb": {"effective_coordination_number": 5.71, "oxygen_bond_angstrom": 2.3, "share_of_its_oxygens_on_Si": 0.4, "share_of_its_oxygens_on_Hf": 0.55}, "Tm": {"effective_coordination_number": 4.68, "oxygen_bond_angstrom": 2.185, "share_of_its_oxygens_on_Si": 0.74, "share_of_its_oxygens_on_Hf": 0.21}}, "Si_O_Si_bridges": 41, "oxygens_on_one_Si": 14, "O_O_bonds": 0}, "structure_from_the_learned_potentials": {"cell_angstrom": [10.5, 10.5, 29.0], "elements": "Si O O O O O O Si O Si O O Si O Si Si O O O O O O O Si O Si Si Si O Si O O Si O Si O O O Si Si O O O O O O Si Si O O O O O O Si Si O O O O O Si Si O O O O Si O Si O Si O Hf Hf O Hf Hf Hf O O Hf Hf O O Hf Hf O Hf O O O O O O O Hf O Hf Hf O O O Hf O O O O O O Hf O O Hf O O O Hf O O O Hf O O O Hf O Hf O O O O O O O Hf Hf O Hf Hf O O O O O Tb O O Tb O Tm O Tm O Tb O O Tm O O Tm O O Tb", "tags": "00010101010100010110011010101001110000010110100111100011001011001011111012222121222122121121212221111221221122111111122222211221112121211221211111111111111111111111", "positions_angstrom": [[4.192, 7.309, 6.128], [10.113, 2.678, 6.804], [5.676, 0.878, 5.006], [7.981, 2.516, 16.745], [7.445, 2.252, 6.512], [3.753, 8.456, 12.496], [2.158, 2.069, 6.283], [3.871, 8.828, 10.927], [2.629, 6.923, 5.901], [4.905, 1.532, 13.913], [1.363, 6.406, 8.229], [2.626, 8.112, 10.105], [7.486, 5.762, 8.463], [6.693, 7.176, 8.35], [5.198, 10.013, 5.826], [8.001, 0.425, 9.609], [8.448, 8.192, 6.262], [9.883, 4.996, 11.141], [8.136, 8.429, 16.475], [10.499, 6.681, 5.861], [5.989, 3.708, 5.139], [3.819, 2.425, 10.33], [0.665, 9.843, 11.965], [3.377, 1.341, 7.079], [2.381, 9.966, 18.274], [1.363, 6.176, 6.601], [7.536, 4.975, 14.096], [5.959, 2.256, 5.889], [3.965, 10.432, 10.8], [1.162, 3.162, 6.965], [6.44, 9.789, 6.847], [5.993, 4.885, 14.433], [2.499, 6.543, 9.533], [9.065, 0.246, 10.901], [8.837, 1.728, 7.109], [5.156, 6.067, 5.769], [8.263, 9.516, 8.665], [6.666, 4.734, 7.509], [5.213, 7.354, 8.967], [8.047, 7.768, 14.979], [4.788, 8.552, 5.222], [7.674, 5.142, 12.506], [4.131, 6.124, 9.468], [4.737, 2.256, 6.989], [6.426, 0.839, 10.06], [1.644, 3.34, 8.52], [6.424, 5.077, 5.915], [4.926, 1.237, 10.808], [1.149, 4.589, 13.14], [7.552, 5.06, 9.896], [3.702, 2.526, 14.36], [8.926, 6.031, 7.779], [8.643, 1.626, 8.717], [3.774, 10.405, 6.495], [8.394, 5.641, 11.163], [0.732, 5.519, 11.89], [4.245, 7.67, 7.726], [7.83, 5.786, 5.414], [5.275, 8.36, 10.212], [1.404, 4.589, 6.278], [8.337, 6.152, 14.904], [0.148, 0.835, 11.531], [8.938, 6.659, 6.269], [8.978, 0.225, 6.497], [4.394, 0.074, 14.398], [2.813, 1.052, 8.576], [1.902, 5.635, 10.743], [2.327, 2.206, 9.57], [1.118, 1.589, 10.458], [7.771, 2.147, 15.199], [10.437, 1.794, 12.752], [8.029, 9.513, 7.055], [3.078, 6.765, 14.676], [9.511, 1.64, 23.567], [4.263, 9.473, 22.466], [0.764, 8.034, 23.99], [6.012, 1.638, 23.567], [0.853, 3.08, 17.677], [9.511, 6.889, 23.566], [4.193, 9.843, 20.236], [2.513, 8.357, 22.173], [7.76, 9.476, 22.469], [2.512, 6.886, 23.563], [0.802, 4.536, 20.471], [0.758, 5.594, 23.932], [0.762, 4.223, 22.464], [9.578, 5.478, 19.9], [7.757, 5.596, 23.939], [2.438, 0.807, 19.808], [3.885, 4.569, 16.592], [7.763, 2.788, 23.993], [9.551, 4.065, 18.413], [6.012, 3.109, 22.178], [4.286, 7.063, 20.102], [7.763, 8.038, 23.994], [4.261, 8.034, 23.992], [7.76, 4.226, 22.467], [0.811, 4.31, 16.065], [7.618, 8.616, 18.454], [5.826, 0.816, 19.846], [7.861, 9.64, 20.304], [2.512, 3.106, 22.172], [4.26, 2.785, 23.992], [4.305, 8.582, 18.549], [7.757, 0.347, 23.942], [9.5, 0.387, 21.982], [5.96, 7.426, 18.279], [8.08, 6.913, 19.492], [0.764, 2.785, 23.991], [2.507, 0.382, 21.981], [2.477, 5.891, 19.916], [0.491, 7.864, 16.767], [4.218, 4.571, 20.167], [4.201, 3.552, 18.339], [4.088, 1.884, 20.106], [1.503, 9.791, 14.98], [0.56, 1.718, 19.375], [0.762, 9.473, 22.465], [9.51, 8.361, 22.178], [6.007, 0.386, 21.982], [0.758, 0.344, 23.934], [4.262, 4.224, 22.464], [2.508, 5.632, 21.98], [7.852, 1.697, 19.746], [7.725, 4.486, 20.34], [6.012, 6.886, 23.566], [6.006, 5.635, 21.98], [6.038, 6.0, 19.806], [0.533, 6.946, 19.728], [0.759, 9.79, 20.356], [4.262, 0.343, 23.937], [5.759, 2.203, 18.316], [6.013, 8.359, 22.178], [0.657, 1.646, 16.231], [9.499, 5.636, 21.981], [7.548, 3.284, 18.494], [9.501, 0.478, 19.916], [9.511, 3.11, 22.178], [2.512, 1.637, 23.564], [0.886, 8.535, 18.553], [4.261, 5.592, 23.936], [2.176, 4.623, 18.381], [2.759, 2.083, 17.893], [9.584, 9.755, 18.253], [0.383, 7.067, 12.374], [9.992, 10.013, 15.837], [2.608, 7.316, 18.329], [6.246, 1.921, 14.756], [1.761, 8.374, 13.406], [4.099, 9.007, 16.566], [0.121, 3.09, 14.354], [6.082, 4.692, 18.306], [4.681, 8.447, 14.614], [6.032, 9.938, 18.411], [1.948, 6.125, 16.518], [5.321, 1.618, 12.332], [9.243, 8.573, 14.163], [9.343, 8.652, 12.044], [8.376, 3.556, 14.442], [6.641, 8.058, 14.289], [3.996, 4.641, 14.574], [8.76, 0.969, 14.82], [8.347, 7.23, 11.024], [2.88, 0.462, 16.133]]}, "structure_after_r2SCAN": {"cell_angstrom": [10.5, 10.5, 29.0], "elements": "Si O O O O O O Si O Si O O Si O Si Si O O O O O O O Si O Si Si Si O Si O O Si O Si O O O Si Si O O O O O O Si Si O O O O O O Si Si O O O O O Si Si O O O O Si O Si O Si O Hf Hf O Hf Hf Hf O O Hf Hf O O Hf Hf O Hf O O O O O O O Hf O Hf Hf O O O Hf O O O O O O Hf O O Hf O O O Hf O O O Hf O O O Hf O Hf O O O O O O O Hf Hf O Hf Hf O O O O O Tb O O Tb O Tm O Tm O Tb O O Tm O O Tm O O Tb", "tags": "00010101010100010110011010101001110000010110100111100011001011001011111012222121222122121121212221111221221122111111122222211221112121211221211111111111111111111111", "positions_angstrom": [[4.192, 7.309, 6.128], [10.113, 2.678, 6.804], [5.676, 0.878, 5.006], [7.79, 2.838, 16.594], [7.445, 2.252, 6.512], [3.658, 8.528, 12.425], [2.158, 2.069, 6.283], [3.838, 8.887, 10.868], [2.629, 6.923, 5.901], [4.753, 1.678, 13.777], [1.363, 6.406, 8.229], [2.605, 8.179, 10.027], [7.486, 5.762, 8.463], [6.693, 7.176, 8.35], [5.198, 10.013, 5.826], [7.95, 0.446, 9.575], [8.448, 8.192, 6.262], [9.832, 4.94, 11.435], [7.81, 8.871, 16.226], [10.499, 6.681, 5.861], [5.989, 3.708, 5.139], [3.783, 2.486, 10.292], [0.574, 9.911, 11.837], [3.377, 1.341, 7.079], [2.096, 10.368, 18.03], [1.363, 6.176, 6.601], [7.177, 5.359, 13.964], [5.959, 2.256, 5.889], [3.952, 10.49, 10.76], [1.162, 3.162, 6.965], [6.44, 9.789, 6.847], [5.602, 5.284, 14.166], [2.479, 6.594, 9.519], [8.98, 0.322, 10.881], [8.837, 1.728, 7.109], [5.156, 6.067, 5.769], [8.263, 9.516, 8.665], [6.666, 4.734, 7.509], [5.213, 7.354, 8.967], [7.84, 8.11, 14.78], [4.788, 8.552, 5.222], [7.496, 5.643, 12.411], [4.106, 6.151, 9.495], [4.737, 2.256, 6.989], [6.381, 0.869, 9.994], [1.644, 3.34, 8.52], [6.424, 5.077, 5.915], [4.899, 1.3, 10.744], [1.342, 4.724, 13.157], [7.61, 5.014, 9.879], [3.506, 2.628, 14.201], [8.926, 6.031, 7.779], [8.643, 1.626, 8.717], [3.774, 10.405, 6.495], [8.426, 5.71, 11.107], [0.735, 5.625, 11.953], [4.245, 7.67, 7.726], [7.83, 5.786, 5.414], [5.255, 8.392, 10.191], [1.404, 4.589, 6.278], [7.954, 6.477, 14.89], [0.072, 0.912, 11.455], [8.938, 6.659, 6.269], [8.978, 0.225, 6.497], [4.238, 0.206, 14.184], [2.813, 1.052, 8.576], [1.811, 5.735, 10.726], [2.309, 2.214, 9.548], [1.068, 1.603, 10.377], [7.519, 2.512, 15.05], [10.403, 1.916, 12.642], [8.029, 9.513, 7.055], [2.844, 7.045, 14.559], [9.177, 2.143, 23.317], [3.93, 9.976, 22.216], [0.431, 8.537, 23.74], [5.678, 2.141, 23.318], [0.545, 3.482, 17.466], [9.177, 7.392, 23.316], [3.868, 10.306, 20.001], [2.179, 8.86, 21.924], [7.427, 9.979, 22.219], [2.179, 7.389, 23.313], [0.476, 4.996, 20.22], [0.425, 6.097, 23.683], [0.428, 4.726, 22.214], [9.252, 5.939, 19.654], [7.423, 6.099, 23.69], [2.145, 1.244, 19.547], [3.507, 4.787, 16.291], [7.43, 3.291, 23.743], [9.23, 4.514, 18.194], [5.679, 3.612, 21.928], [3.983, 7.509, 19.867], [7.43, 8.54, 23.744], [3.928, 8.538, 23.742], [7.427, 4.729, 22.217], [0.407, 4.676, 15.858], [7.3, 9.062, 18.208], [5.536, 1.252, 19.593], [7.511, 10.124, 20.049], [2.179, 3.609, 21.922], [3.926, 3.288, 23.742], [3.988, 9.002, 18.332], [7.424, 0.85, 23.692], [9.166, 0.89, 21.732], [5.656, 7.854, 18.025], [7.766, 7.38, 19.252], [0.431, 3.288, 23.741], [2.174, 0.885, 21.731], [2.163, 6.316, 19.673], [0.194, 8.275, 16.54], [3.893, 5.021, 19.919], [3.892, 3.941, 18.104], [3.795, 2.334, 19.854], [1.269, 10.176, 14.796], [0.23, 2.158, 19.143], [0.429, 9.976, 22.215], [9.177, 8.864, 21.928], [5.674, 0.889, 21.732], [0.425, 0.847, 23.685], [3.928, 4.727, 22.215], [2.175, 6.135, 21.73], [7.543, 2.172, 19.527], [7.382, 4.959, 20.088], [5.679, 7.389, 23.316], [5.672, 6.138, 21.73], [5.724, 6.437, 19.544], [0.206, 7.387, 19.479], [0.434, 10.242, 20.105], [3.929, 0.846, 23.687], [5.471, 2.624, 18.055], [5.68, 8.862, 21.928], [0.41, 2.021, 16.011], [9.166, 6.139, 21.731], [7.242, 3.734, 18.262], [9.182, 0.928, 19.665], [9.178, 3.613, 21.928], [2.179, 2.14, 23.315], [0.583, 8.961, 18.32], [3.928, 6.096, 23.686], [1.865, 5.021, 18.145], [2.442, 2.47, 17.694], [9.275, 10.184, 18.008], [0.32, 7.147, 12.422], [9.758, 10.388, 15.62], [2.289, 7.72, 18.113], [6.004, 2.129, 14.715], [1.639, 8.623, 13.364], [3.814, 9.318, 16.35], [-0.176, 3.267, 14.227], [5.749, 5.122, 18.043], [4.571, 8.593, 14.489], [5.709, 10.369, 18.159], [1.623, 6.47, 16.309], [5.307, 1.753, 12.242], [9.134, 8.795, 14.016], [9.26, 8.708, 11.878], [7.992, 3.928, 14.271], [6.546, 8.436, 13.908], [3.552, 4.828, 14.243], [8.605, 1.456, 14.577], [8.616, 7.228, 10.658], [2.684, 0.826, 15.881]]}, "notes_on_the_results": {"known_limit": "Where our DFT code holds a lanthanide's 4f shell in the core, it uses pslibrary's PAW files with an added f projector. That projector was set by agreement with VASP, so a repeat in VASP isn't wholly independent. "}, "run_times": ["melt and quench of 2 cells with the learned potential PET-MAD, 64 runs (164 atoms): 1,967 to 5,433 s each on 4 vCPUs (AMD EPYC, Intel Xeon).", "r²SCAN relaxation in our DFT code, 128 runs (164 atoms): 155 to 978 s each on 16 vCPUs (AMD EPYC, Intel Xeon).", "HSE06 single point in our DFT code, 4 runs (164 atoms): 608 to 1,750 s each on 16 vCPUs (AMD EPYC, Intel Xeon)."]}